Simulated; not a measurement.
{"formula": "Sr2Pd2Si", "space_group": "C2/c", "property": "electric field gradients and quadrupole couplings", "method": {"name": "r²SCAN", "program": "our DFT code", "known_error": "In our tests on 74 crystals, 83 quadrupole couplings of various elements lay typically 10% from the measured ones, and within 25% four times in five, though small ones can be far off."}, "notes": ["The gradients are for atoms at rest. Vzz is the tensor's principal value of largest size. A coupling is the size of eQVzz/h, for the isotope's tabulated quadrupole moment Q (Stone, IAEA, INDC(NDS)-0833, 2021).", "The gradient at Pd is what is left of large parts that cancel. In our repeats of gradients over 0.3 × 10²¹ V/m² that passed our other checks, our DFT code's and VASP's sizes differed by over a quarter at 3 of 36 sites of Pd and 12 of 55 of Pt."], "caution": "Some of these results are doubtful; see the notes after them.", "values": {"sites": {"Sr": {"Vzz_1e21_V_per_m2": 7.69, "asymmetry": 0.89, "isotope": "87Sr", "quadrupole_coupling_size_MHz": 56.7, "highest_NQR_line_MHz": 8.82}, "Pd": {"Vzz_1e21_V_per_m2": 13.8, "asymmetry": 0.4, "Vzz_axis": "at 89° to its shortest bond (to Si)", "isotope": "105Pd", "quadrupole_coupling_size_MHz": 220, "highest_NQR_line_MHz": 64.1}, "Si": {"Vzz_1e21_V_per_m2": -1.35, "asymmetry": 0.12}}}, "structure": {"cell": {"a": 10.024, "b": 5.951, "c": 8.041, "beta": 101.57}, "sites": [["Sr", "8f", 0.1535, 0.1224, 0.1525], ["Pd", "8f", 0.1183, 0.3742, 0.5045], ["Si", "4e", 0, 0.5947, 0.25]], "relaxed_in": "r²SCAN", "starting_structure": "a calculated one from the Alexandria database"}, "ground_state": {"method": "r²SCAN", "program": "our DFT code", "energy_above_hull_meV_per_atom": 51, "magnetic_order": "none"}, "notes_on_the_results": {"notes": ["By Löwdin's projections, Pd's d orbitals hold 9.34 electrons, and dxy + dx²−y² − (dxz + dyz)/2 − dz² is −0.12, with z along the axis of Vzz. These counts move charge from anions to cations, so they compare only between sites with like neighbours, and to about 0.03 electron. A positive imbalance makes Vzz more positive, but uneven p orbitals, which aren't counted, often outweigh it.", "At Sr and Si, a coarser mesh of k-points may change the gradient by up to a quarter, or by 0.04 × 10²¹ V/m² where it is small.", "Where the asymmetry is near 1, Vzz's sign and axis say little.", "The remaining notes are on the crystal's structure and ground state.", "The crystal lies 51 meV per atom above another structure of this formula, one built by analogy with a form of Sr₂Pd₂Al, in space group Fdd2."]}, "run_times": {"this_property": ["Our DFT code, r²SCAN single point with electric field gradients, 2 runs (10 atoms): 15 s (784 k-points) and 32 s (1,680 k-points) on 16 vCPUs (AMD EPYC).", "Our DFT code, r²SCAN single point (10 atoms, 405 k-points): 19 s on 16 vCPUs (AMD EPYC).", "Together these used 18 vCPU-minutes."]}}